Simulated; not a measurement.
{"formula": "La1.25Gd0.75O3", "space_group": "P-3m1", "property": "random alloy", "of": {"alloy": "(La1-xGdx)2O3", "x": 0.375}, "method": {"name": "r²SCAN on a special quasirandom cell of 60 atoms, at 0 K and without the entropy of mixing; the gap is HSE06's without spin–orbit coupling, from that cell's highest filled level to its lowest empty one", "program": "The DFT code, and icet 4.0 for the arrangement"}, "notes": ["The gap is that of one small arrangement, whose outermost levels may lie on a few atoms, so it can differ in a larger cell.", "r²SCAN can choose the wrong magnetic order for an end member, or give one to a crystal that really has none.", "The distances are means over each shared site's 7 nearest atoms.", "The formation energy is relative to double hcp La, ferromagnetic hcp Gd and O₂ molecules."], "structure": {"cell": {"a": 3.862, "c": 6.04}, "sites": [[{"La": 0.625, "Gd": 0.375}, "2d", "1/3", "2/3", 0.247], ["O", "1a", 0, 0, 0], ["O", "2d", "1/3", "2/3", 0.6465]], "relaxed_in": "r²SCAN", "starting_structure": "one between the relaxed La2O3 and Gd2O3, both begun in the structure of La2O3, which is a calculated one from the Materials Project"}, "values": {"band_gap_eV": 5.39, "mixing_energy_meV_per_atom": 12.3, "interaction_parameter_eV_per_shared_site": 0.131, "formation_energy_eV_per_atom": -3.674, "net_spin_moment_μB_per_atom": null, "mean_sizes_of_spin_moments_in_atomic_spheres_μB": {"Gd": 6.84}, "density_g_per_cm3": 7.23, "volume_Å3_per_atom": 15.6, "volume_above_vegards_law_percent": 0.2, "mean_nearest_neighbour_distances_Å": {"La–O": 2.52, "Gd–O": 2.45}}, "ground_state": {"method": "r²SCAN", "program": "dft", "energy_above_hull_meV_per_atom": 24}, "notes_on_the_results": {"notes": ["Among measured and predicted phases the hull is of La2O3 (P-3m1) and Gd2O3 (Ia-3), and lies 12 meV per atom below the end members in this structure, from which the mixing energy is taken.", "The cell's spins were started in the antiferromagnetic order that was found for Gd2O3. No other start was tried, so a lower state may exist, and a real alloy's spins may be disordered. The mixing energy is taken from each end member's own lowest state, which for La2O3 has no moments.", "The cell's net moment of 0.12 μB per atom doesn't count as a value, since it depends on how this one arrangement shares the atoms between the two directions of spin.", "The structure is the supercell's average, in La2O3's symmetry, and the atoms lie up to 0.18 Å from its sites. A learned potential took the relaxation's first steps, and DFT finished it.", "Another structure of this formula, one built by analogy with a form of Gd₃Y₅O₁₂, in space group P1, lies 10 meV per atom below the crystal. That structure has a formation energy of −3.683 eV per atom and 17.4 Å³ per atom, and is listed with 40 atoms in its primitive cell. On its own mesh of k-points, that structure's gap is 4.0 eV in r²SCAN (a full calculation may find another magnetic order, and a gap that differs by about 1 eV)."], "on_the_method": {"known_error": "In our tests on crystals other than halides to which it gave 4 to 6 eV, HSE06 missed 14 measured band gaps by 0.4 eV on average, nearly always too narrow, and 28 edges of absorption by as much, either way."}}, "run_times": {"this_property": ["r²SCAN single point, 14 runs: from 3 s (5 atoms, 108 k-points, spin-polarised, light settings) to 52 s (10 atoms, 72 k-points, spin-polarised, light settings) on 4 vCPUs, summing to 3.5 min.", "r²SCAN single point, 2 runs (spin-polarised): 11 s (10 atoms, 400 k-points) and 11 min (60 atoms, 48 k-points) on 16 vCPUs.", "r²SCAN relaxation, 2 runs (5 atoms, 144 k-points): 13 s (spin-polarised, 5 steps) and 19 s (8 steps) on 4 vCPUs.", "r²SCAN relaxation (60 atoms, 12 k-points, spin-polarised, 7 steps): 10 min on 16 vCPUs (AMD EPYC).", "r²SCAN single point with band energies, 4 runs (5 atoms, 144 k-points): from 2 s (bands at 21 k-points) to 4 s (bands at 101 k-points) on 4 vCPUs (AMD EPYC), summing to 12 s.", "r²SCAN single point with band energies, 5 runs (spin-polarised): from 12 s (10 atoms, 400 k-points, bands at 13 k-points) to 28 min (60 atoms, 48 k-points, bands at 77 k-points) on 16 vCPUs, summing to 60 min.", "The learned potential PET-OMat, first guess at the structure, which DFT may not use (5 atoms): 7 s on 4 vCPUs (Intel Xeon).", "The learned potential PET-OMat, relaxations of the shaken end members, with the choice of their supercell (60 atoms): 16 s on 4 vCPUs (AMD EPYC).", "icet and the learned potential PET-OMat, search for a special quasirandom structure, and its relaxation to start DFT from (60 atoms): 28 s on 4 vCPUs (Intel Xeon).", "HSE06 single point with band energies (60 atoms, 8 k-points, bands at 3 k-points, spin-polarised): 77 min on 32 vCPUs (Intel Xeon).", "Together these used 63 vCPU-hours.", "Its runs, timed or not, include those on its pure end members."]}}